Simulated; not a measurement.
{"formula": "LiHo3Ge2O8F2", "space_group": "C2/c", "property": "point defect", "of": {"defect": "N on O's site", "site": ["O", "8f", 0.1556, 0.4313, 0.3665]}, "method": {"name": "r²SCAN supercell at one k-point, searched from several starting structures in PBEsol, corrected for its size, and set against HSE06's band edges", "program": "VASP 6.6.1, with our DFT code for the band edges and the permittivity, and pydefect 0.10.1 for the correction", "known_error": "Twenty-four acceptors' levels were 0.26 eV from measured ones on average, and mostly too deep; formation energies were 0.5 eV off for Schottky and Frenkel pairs, nearly all in halides, and a like calculation of neutral oxygen vacancies was 0.8 eV off."}, "notes": ["Only the nearest neighbours are listed, so longer bonds may be left out.", "The remaining notes are on the crystal's structure and ground state.", "Ho is calculated as trivalent, with its 4f electrons held in the core, so their moment and levels are left out. Its PAW file is pslibrary's, regenerated with an added f projector that was set by agreement with VASP.", "The gap in r²SCAN is usually too narrow, but the 4f levels that are left out, above all Pr's and Tb's, can really lie inside a wide gap, and make the real one narrower still."], "caution": "Some of these results are doubtful; see the notes after them.", "structure": {"cell": {"a": 17.533, "b": 5.04, "c": 11.574, "beta": 130.71}, "sites": [["Li", "4c", 0.25, 0.25, 0], ["Ho", "4e", 0, 0.7104, 0.25], ["Ho", "8f", 0.1212, 0.2939, 0.1496], ["Ge", "8f", 0.1455, 0.2645, 0.4901], ["O", "8f", 0.0329, 0.4229, 0.4283], ["O", "8f", 0.1321, 0.0796, 0.9756], ["O", "8f", 0.1556, 0.4313, 0.3665], ["O", "8f", 0.2285, 0.4055, 0.6712], ["F", "8f", 0.0701, 0.0929, 0.6676]], "relaxed_in": "r²SCAN", "starting_structure": "a measured one from the Crystallography Open Database"}, "values": {"stable_charges": null, "transition_levels": null, "formation_energy_with_fermi_level_at_valence_band_top_eV": null, "formation_energy_with_fermi_level_in_mid_gap_eV": null}, "ground_state": {"method": "r²SCAN", "program": "our DFT code", "energy_above_hull_meV_per_atom": 7, "magnetic_order_without_4f_moments": "none"}, "notes_on_the_results": {"notes": ["Charges from +3 to −1 were calculated, in a supercell of 96 atoms whose images lie 11.6 Å apart. There, at one mean-value k-point, away from Γ, VASP relaxed 18 defect structures with PBEsol, and then, with r²SCAN, the best at each charge that the defect held. A relaxation stops, often at its first step in the second functional, once it is predicted to gain under 4 meV more in the first or 8 meV in the second, and that gain is counted. One that runs out of steps may have up to 50 meV left. The size correction (after Kumagai and Oba) uses a static permittivity of 11.4 to 16.5 by axis. Of three sites it is on the one that is lowest at a charge of −1, by 0.25 and 0.64 eV in PBEsol. Its other charges were started only there, and on another site its levels may differ. Of the four sites that O has, only three were calculated.", "The band edges are HSE06's, by our DFT code, 6.2 eV apart. Aligned by the mean electrostatic potential, HSE06's valence-band top lies 0.78 eV below r²SCAN's, and its conduction-band bottom 0.32 eV above r²SCAN's, whose gap is 5.08 eV with the supercell's settings. The 4f electrons of Ho are held in the core, so any band edge, level or trapping that they would bring is left out. Unless it is said below, a deep level stays put while those edges move, so its depth changes by that edge's shift.", "The defect's levels aren't settled, since at a charge of +3 a run didn't finish or didn't settle.", "The study goes on without counting those runs of the defect, so none of the numbers below is settled. As the Fermi level rises through the gap, the defect's charge goes from +3 to +2, then +1, then 0, then −1. (+3/+2) lies 0.15 eV above the valence-band top and 6.03 eV below the conduction-band bottom. (+2/+1) lies 1.85 eV above the valence-band top and 4.33 eV below the conduction-band bottom. (+1/0) lies 1.96 eV above the valence-band top and 4.22 eV below the conduction-band bottom. (0/−1) lies 2.36 eV above the valence-band top and 3.82 eV below the conduction-band bottom. A missing state could only deepen the acceptor level.", "At a charge of −1, it has 2 Ge at 1.80 to 2.03 Å, 1 Li at 2.07 Å and 1 Ho at 2.31 Å, where O had 1 Ge at 1.76 Å, 1 Li at 2.09 Å and 2 Ho at 2.27 to 2.54 Å (of which 1 Ho is now 3.01 Å away), and lies 0.4 Å off the site. At a charge of 0, with one unpaired electron and 71% of the atoms' spin on one N, it has 2 Ge at 1.85 to 2.10 Å, 1 Li at 2.25 Å and 1 Ho at 2.41 Å, where O had 1 Ge at 1.76 Å, 1 Li at 2.09 Å and 2 Ho at 2.27 to 2.54 Å (of which 1 Ho is now 3.19 Å away), and lies 0.5 Å off the site. At a charge of +1, it has 1 O at 1.53 Å, 1 Ge at 1.85 Å, 1 Li at 2.22 Å and 1 Ho at 2.36 Å, where O had 1 Ge at 1.76 Å, 1 Li at 2.09 Å and 2 Ho at 2.27 to 2.54 Å (of which 1 Ho is now 2.91 Å away), and lies 0.3 Å off the site, and one O atom has moved 1.0 Å towards the defect's site. At a charge of +2, with one unpaired electron and 67% of the atoms' spin on one N, it has 1 O at 1.36 Å, 1 Ge at 1.92 Å and 1 Ho at 2.35 Å, where O had 1 Ge at 1.76 Å, 1 Li at 2.09 Å and 2 Ho at 2.27 to 2.54 Å (of which 1 Li is now 3.25 Å away and 1 Ho is now 3.05 Å away), and lies 0.6 Å off the site, and one Li atom has moved 1.2 Å away from the defect's site. At a charge of +3, it has 1 O at 1.26 Å and 1 Ho at 2.40 Å, where O had 1 Ge at 1.76 Å, 1 Li at 2.09 Å and 2 Ho at 2.27 to 2.54 Å (of which 1 Li is now 3.42 Å away, 1 Ho is now 3.28 Å away and 1 Ge is now 2.01 Å away), and lies 0.8 Å off the site, and one Li atom has moved 1.2 Å away from the defect's site.", "Formation energy, not settled: 2.42 eV with the Fermi level in mid-gap (−0.80 eV at the valence-band top and −0.67 eV at the conduction-band bottom), under the conditions of growth that favour the defect most, with chemical potentials, counted from the elements at 0 K, of −1.03 eV for N and −3.00 eV for O, in equilibrium with elemental Ge, N₂ gas at 1000 K and 1 bar, solid LiF from the Materials Project, solid HoOF from the Materials Project, solid Ho₂Ge₂O₇ from the Materials Project and solid LiHoGeO₄ (structure by analogy). Where the energy is below zero, the defect would form until it had moved the Fermi level. These energies put the crystal 7 meV per atom above its competing phases of other formulas, which is within the functional's error, so it is taken as level with them, which narrows the chemical potentials' range or fixes them.", "At a charge of 0 the defect can capture an electron from the conduction-band bottom, which frees 3.82 eV. Its luminescence isn't settled, since its levels aren't, so these numbers are only for information. The atoms then move, by 3.0 amu^½ Å in mass-weighted distance, and give 1.40 eV to phonons, so the emission peaks at 2.42 eV. Of that relaxation, 0.42 eV is the correction for the cell's size, mostly for the ions' polarisation beyond it. The motion and its forces are only those within the cell. By the forces that set off that motion, the phonons' mean energy is 60 meV, and so the Huang–Rhys factor is 24. That makes the band 0.68 eV wide at half its height in the cold, and 0.75 eV at 300 K. The two states' parabolas cross 1.0 eV up, which is the classical barrier to capture without light. Any error in HSE06's gap passes into these energies.", "At a charge of +3 at least one starting structure didn't settle, or rearranged the whole cell, and is left out. That near the valence-band top, and at so high a charge, (+3/+2) may not lie in the gap at all, given the error of the correction for the cell's size."]}, "run_times": {"this_property": ["Our DFT code, r²SCAN single point (32 atoms, 24 k-points): 35 s on 4 vCPUs (Intel Xeon).", "Our DFT code, HSE06 single point (32 atoms, 24 k-points): 2.0 min on 16 vCPUs (AMD EPYC).", "Our DFT code, r²SCAN single point with band energies (32 atoms, 72 k-points, bands at 4 k-points): 17 s on 16 vCPUs (Intel Xeon).", "Our DFT code, r²SCAN DFPT Γ-point phonons, permittivity and Born charges with their ground state (32 atoms, 24 k-points, 24-point k-mesh for the field's response in a reduced basis): 26 min on 16 vCPUs (Intel Xeon).", "pydefect, finite-size charge corrections, 20 runs: 2 to 3 s each on 4 vCPUs, summing to 44 s.", "Its runs, timed or not, include those on the perfect crystal, and any on an element, but not those behind its hull of competing phases."]}}